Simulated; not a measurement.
{"formula": "Ce2ThSi6", "space_group": "P6/mmm", "property": "orbital make-up of the electronic states", "method": {"name": "r²SCAN, with Löwdin's projections of the states", "program": "our DFT code", "known_error": "In our tests on 61 crystals, our DFT code and VASP agreed within 0.05 eV on a centre and 1 point on a share nine times in ten, but another choice of orbitals often changes a share by 10 to 60% of itself, and typically moves a centre by 0.1 eV, or by 0.3 for an early metal's d and 0.7 for a metal's p."}, "notes": ["Our DFT code projects the states on free atoms' orbitals, made orthogonal by Löwdin's method, and our own script averages over energy, so counts and shares are approximate.", "A shell's centre is the mean energy of the middle 80% of its filled states, over all its element's atoms, and its marks are the means around their 10% and 90% points. Its count includes its share of the bonds, so a formally empty shell has one too.", "Energies are from the Fermi level, and states are counted down to −12 eV, or −17 for Ce 5d, Th 6d and Si 3p. A shell may have gaps between its marks, so its centre is a mean and needn't be a level. Weight in a distant band can pull a mark far out, and the centre too.", "Densities of states are of both spins, and are converged to about 5%, except beside narrow peaks and in dips. Those at the Fermi level are averaged over about 0.1 eV, so beside a steep edge they take in its tail.", "The rest of the states lies in shells that aren't named, such as most elements' outer s, or in no orbital, as between the atoms. Most metals' empty p shells aren't projected on, so their neighbours' counts and shares take in part of that weight.", "The d shells of Ce and Th are wide enough to take in part of the neighbours' states, so their weight in the filled states and at the Fermi level can be too high.", "The f shell of Th is empty in the free atom, so its count is mixed in from other states, and its weight in the filled states and at the Fermi level depends much on the projection.", "These states are calculated without spin–orbit coupling, which would split Ce 4f, Th 5f and Th 6d.", "The remaining notes are on the crystal's structure and ground state.", "r²SCAN leaves the 4f electron of trivalent Ce at the Fermi level, which can make an insulator a metal. A partly filled 4f shell has several states in r²SCAN, and a calculation can end in one that is up to 0.1 eV per atom above the lowest."], "caution": "The crystal's structure or ground state is in some doubt; see the notes after the results.", "structure": {"cell": {"a": 7.074, "c": 4.191}, "sites": [["Ce", "2c", "1/3", "2/3", 0], ["Th", "1a", 0, 0, 0], ["Si", "6k", 0.3338, 0, 0.5]], "relaxed_in": "r²SCAN", "starting_structure": "a calculated one from the Alexandria database"}, "values": {"filled_shells": {"Ce 5d": {"electrons_per_atom": 2.4, "centre_eV": -2.78, "lower_mark_eV": -8.5, "upper_mark_eV": -0.5}, "Ce 4f": {"electrons_per_atom": 1.1, "centre_eV": -0.44, "lower_mark_eV": -1.9, "upper_mark_eV": -0.1}, "Th 6d": {"electrons_per_atom": 2.9, "centre_eV": -2.99, "lower_mark_eV": -8.8, "upper_mark_eV": -0.6}, "Th 5f": {"electrons_per_atom": 0.6, "centre_eV": -1.39, "lower_mark_eV": -5.6, "upper_mark_eV": -0.2}, "Si 3p": {"electrons_per_atom": 2.7, "centre_eV": -3.95, "lower_mark_eV": -8.3, "upper_mark_eV": -1.1}}, "states_at_the_fermi_level_per_eV_per_atom": 0.66, "mean_states_per_eV_per_atom_in_ranges_from_the_fermi_level": {"−1.5 to 0 eV": 0.56, "−0.3 to 0 eV": 0.76, "0 to 0.3 eV": 0.77, "0 to 1.5 eV": 2.05}, "shares_at_the_fermi_level_percent": {"Ce 4f": 50, "Si 3p": 17, "Ce 5d": 12, "Th 6d": 6, "Th 5f": 5, "the rest": 9}, "states_at_the_fermi_level_per_eV_per_atom_of_its_element": {"Ce 5d": 0.36, "Ce 4f": 1.5, "Th 6d": 0.35, "Th 5f": 0.32, "Si 3p": 0.17}}, "ground_state": {"method": "r²SCAN", "program": "our DFT code", "energy_above_hull_meV_per_atom": 4, "magnetic_order": "antiferromagnetic"}, "notes_on_the_results": {"notes": ["Within 1.5 eV of the Fermi level the density of states, per eV and atom and averaged over about 0.1 eV, is highest (3.50) at +1.10 eV. It stays above half of that from +0.83 to +1.48 eV. Within 1.5 eV of the Fermi level it is lowest (0.29) at −1.15 eV.", "The remaining notes are on the crystal's structure and ground state.", "Only some starts reach its moments, and DFT often gives such a metal moments that the real one lacks, so this one's may not be real.", "In its magnetic order, a distortion strains the crystal by up to 0.5%, which is averaged out in the structure that is given."]}, "run_times": {"this_property": ["Our DFT code, r²SCAN single point with density of states (18 atoms, 135 k-points, 864-point k-mesh for the density of states, spin-polarised): 4.4 min on 16 vCPUs (Intel Xeon)."]}}